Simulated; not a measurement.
{"formula": "WO3", "space_group": "Pm-3m", "property": "orbital make-up of the electronic states", "method": {"name": "r²SCAN, with Löwdin's projections of the states", "program": "our DFT code", "known_error": "In our tests on 61 crystals, our DFT code and VASP agreed within 0.05 eV on a centre and 1 point on a share nine times in ten, but another choice of orbitals often changes a share by 10 to 60% of itself, and typically moves a centre by 0.1 eV, or by 0.3 for an early metal's d and 0.7 for a metal's p."}, "notes": ["Our DFT code projects the states on free atoms' orbitals, made orthogonal by Löwdin's method, and our own script averages over energy, so counts and shares are approximate.", "A shell's centre is the mean energy of the middle 80% of its filled states, over all its element's atoms, and its marks are the means around their 10% and 90% points. Its count includes its share of the bonds, so a formally empty shell has one too.", "What a shell has below the lowest energy that is counted, as in the 2s bands of N, O and F, is left out, so its count can be short.", "Energies are from the valence-band top, and states are counted down to −12 eV. A shell may have gaps between its marks, so its centre is a mean and needn't be a level. Weight in a distant band can pull a mark far out, and the centre too.", "The shares of the highest filled and the lowest empty state are means over any states that are degenerate with them. Those within 0.3 eV can differ, since a flatter band nearby can outweigh that state.", "Most metals' empty p shells aren't projected on, so their neighbours' counts and shares take in part of that weight.", "These states are calculated without spin–orbit coupling, which would split W 5d.", "The remaining notes are on the crystal's structure and ground state.", "With spin–orbit coupling a gap in r²SCAN is usually too narrow, so it needn't be nearer the real one than the gap without."], "caution": "The crystal's structure or ground state is in some doubt; see the notes after the results.", "values": {"filled_shells": {"W 5d": {"electrons_per_atom": 3.0, "centre_eV": -4.64, "lower_mark_eV": -7.0, "upper_mark_eV": -2.7}, "O 2p": {"electrons_per_atom": 4.8, "centre_eV": -2.86, "lower_mark_eV": -6.0, "upper_mark_eV": -0.6}}, "shares_within_0.3_eV_of_the_valence_band_top_percent": {"O 2p": 99}, "shares_within_0.3_eV_of_the_conduction_band_bottom_percent": {"W 5d": 94, "O 2p": 6}, "shares_of_the_highest_filled_state_percent": {"O 2p": 100}, "shares_of_the_lowest_empty_state_percent": {"W 5d": 100}}, "structure": {"cell": {"a": 3.796}, "sites": [["W", "1a", 0, 0, 0], ["O", "3d", 0.5, 0, 0]], "relaxed_in": "r²SCAN", "starting_structure": "a calculated one from the Materials Project"}, "ground_state": {"method": "r²SCAN", "program": "our DFT code", "energy_above_hull_meV_per_atom": 45, "magnetic_order": "none"}, "notes_on_the_results": {"notes": ["The remaining notes are on the crystal's structure and ground state.", "The crystal lies 45 meV per atom above another structure of this formula, a measured one (COD 2106293) in space group P-1.", "At its size, the gap in r²SCAN is typically 20 to 40% too narrow, by our tests, and can be under half the real one."]}, "run_times": {"this_property": ["Our DFT code, r²SCAN single point with density of states (4 atoms, 8×8×8 k-mesh, 15×15×15 k-mesh for the density of states): 2 s on 4 vCPUs (AMD EPYC)."]}}